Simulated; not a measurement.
{"formula": "TmCuAs2", "space_group": "P4/nmm", "property": "Bader charges", "method": {"name": "r²SCAN, with Bader's analysis of the density", "program": "our DFT code", "known_error": "In our tests on ten compounds of lanthanides with 4f in the core, our DFT code's charge on the lanthanide was 0.03 to 0.08 e higher than VASP's, and no other element's differed by more."}, "notes": ["Sites are numbered by element in the order of the structure's list, and are given only where an element's atoms differ by 0.05 e or more.", "A Bader charge is not an oxidation state: in a salt it's usually smaller, and in an alloy it also counts how the atoms share the space.", "Our own script averages the atoms' charges, and gives any maximum of the density on a bond between two like atoms of a non-metal or metalloid to those atoms.", "Electrons between the atoms, as in an electride, count as an atom's unless the density has a maximum there.", "The remaining notes are on the crystal's structure and ground state.", "Tm is calculated as trivalent, with its 4f electrons held in the core, so their moment and levels are left out. Its PAW file is pslibrary's, regenerated with an added f projector that was set by agreement with VASP."], "values": {"mean_charges_e": {"Tm": 1.7, "Cu": 0.11, "As": -0.9}, "charges_of_unlike_sites_e": {"As1": -0.64, "As2": -1.17}, "mean_basin_volumes_Å3": {"Tm": 14.8, "Cu": 12.7, "As": 22.4}}, "structure": {"origin_choice": 2, "cell": {"a": 3.846, "c": 9.772}, "sites": [["Tm", "2c", 0.25, 0.25, 0.2651], ["Cu", "2a", 0.75, 0.25, 0], ["As", "2b", 0.75, 0.25, 0.5], ["As", "2c", 0.25, 0.25, 0.838]], "relaxed_in": "r²SCAN", "starting_structure": "a measured one from the Crystallography Open Database"}, "ground_state": {"method": "r²SCAN", "program": "our DFT code", "energy_above_hull_meV_per_atom": 0, "magnetic_order_without_4f_moments": "none"}, "run_times": {"this_property": ["Our DFT code, r²SCAN single point with Bader charges (8 atoms, 588 k-points): 20 s on 4 vCPUs (AMD EPYC)."]}}